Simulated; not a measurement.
{"formula": "CrH2P3O10", "space_group": "P2_1/c", "property": "magnetic ground state among collinear orders", "method": {"name": "r²SCAN+U (U = 1 eV on Cr)", "program": "dft", "known_error": "On oxides and halides with a U in our tests, it told rightly whether a magnet has a net moment or is an antiferromagnet in 158 of 184, missed measured ordered moments by 0.3 μB on average, and gave an order to 10 of 11 that really have none. Its competing phases and elements may have used any of our builds. Put on one zero, their energies agreed within 0.13 meV per atom in nine of ten, but about one magnetic run in fifty ended in another state."}, "notes": ["The moments are spins alone, and a site's is that within a sphere whose radius is about 0.4 of its atom's shortest bond.", "In our tests on oxides, the gap in r²SCAN with a U missed measured ones by 0.5 eV on average, and was about as often too wide as too narrow."], "caution": "Some of these results are doubtful; see the notes after them.", "values": {"magnetic_order": "ferromagnetic", "kind_of_order_is_decided_in_this_method": false, "net_moment_μB_per_formula_unit": 3.0, "magnetisation_T": 0.19, "site_moments_μB": {"Cr": 2.42}, "list_of_orders": [{"order": "parallel spins", "energy_meV_per_magnetic_atom": 0}, {"order": "spins opposed in all of the Cr–Cr pairs at 5.12 Å, none at 5.58 Å, none at 6.03 Å and all at 6.86 Å", "energy_meV_per_magnetic_atom": 0.1}, {"order": "spins opposed in none of the Cr–Cr pairs at 5.12 Å, none at 5.58 Å, all at 6.03 Å and all at 6.86 Å", "energy_meV_per_magnetic_atom": 0.3}, {"order": "spins opposed in all of the Cr–Cr pairs at 5.12 Å, none at 5.58 Å, all at 6.03 Å and none at 6.86 Å", "energy_meV_per_magnetic_atom": 0.4}]}, "structure": {"cell": {"a": 7.367, "b": 8.723, "c": 12.39, "beta": 113}, "sites": [["Cr", "4e", 0.2452, 0.0682, 0.2063], ["H", "4e", 0.2237, 0.137, 0.4448], ["H", "4e", 0.25, 0.6822, 0.8873], ["P", "4e", 0.1423, 0.1127, 0.7935], ["P", "4e", 0.2081, 0.6179, 0.4781], ["P", "4e", 0.353, 0.1085, 0.6359], ["O", "4e", 0.0108, 0.1447, 0.0761], ["O", "4e", 0.0752, 0.5803, 0.7509], ["O", "4e", 0.1983, 0.2206, 0.3142], ["O", "4e", 0.2025, 0.0826, 0.5085], ["O", "4e", 0.228, 0.0396, 0.7071], ["O", "4e", 0.2564, 0.0286, 0.9135], ["O", "4e", 0.299, 0.5837, 0.6064], ["O", "4e", 0.3237, 0.7541, 0.4555], ["O", "4e", 0.3992, 0.2257, 0.1688], ["O", "4e", 0.4704, -0.0078, 0.3395]], "relaxed_in": "r²SCAN+U (U = 1 eV on Cr)", "starting_structure": "a calculated one from the Materials Project"}, "ground_state": {"method": "r²SCAN+U", "program": "dft", "energy_above_hull_meV_per_atom": 0}, "notes_on_the_results": {"notes": ["By their coarse meshes of k-points, the list's energies can be several meV off.", "The lowest orders that were compared lie within 1 meV per magnetic atom of each other, so in this method the crystal would order only below about 10 K, if at all, unless other pairs of spins couple more strongly.", "The magnetic order is undecided, since the lowest states are too close to rank with confidence. One of them has opposed spins and no net moment, and the values are for another.", "This is the lowest state found from 14 collinear starts. The list's distances and energies, per Cr, are from rougher runs with fewer k-points, on the structure relaxed from parallel spins. With the full k-points, and relaxed only where that promised a gain, the best other state lies 0.1 meV per Cr higher. In the rougher runs, an opposed order at +1.4 meV per Cr has a gap in r²SCAN+U that is 0.18 eV wider than parallel spins'. The list leaves out further states, from +0.7 up."]}}